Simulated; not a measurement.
{"formula": "NaAg2PuBr6", "space_group": "R-3", "property": "refractive index and optical absorption", "method": {"name": "r²SCAN+rVV10 by independent particles, moved to HSE06's gap, without excitons, local fields, phonons or spin–orbit coupling", "program": "dft", "known_error": "We have no test on magnets, and in our tests on 54 other crystals with direct gaps over 1.2 eV, it missed the refractive index measured below the gap by 3% on average."}, "notes": ["Spin–orbit coupling, which is left out, splits a partly filled f shell, and may change the gap and this spectrum markedly.", "The onsets share the error of HSE06's gap. We have no test on such magnets, and in our tests on four magnetic dioxides of actinides HSE06 missed the measured gap by 0.3 eV on average.", "Coordinates of k are in the reciprocal axes of the conventional cell.", "The remaining notes are on the crystal's structure and ground state.", "A partly filled 5f shell has several states in r²SCAN, and a calculation can end in one that is up to 0.1 eV per atom above the lowest, with another gap and another ranking of the magnetic orders.", "r²SCAN puts the filled 5f levels of plutonium too high and the empty ones too low, so the real gap may be much wider than r²SCAN's, as it was by 1.5 to 2 eV in our tests of three dioxides.", "With spin–orbit coupling a gap in r²SCAN+rVV10 is usually too narrow, so it needn't be nearer the real one than the gap without.", "r²SCAN+rVV10 can choose the wrong magnetic order, or give one to a crystal that really has none."], "caution": "Some of these results are doubtful; see the notes after them.", "structure": {"cell": {"a": 7.023, "c": 20.478}, "sites": [["Na", "3a", 0, 0, 0], ["Ag", "6c", 0, 0, 0.1704], ["Pu", "3b", 0, 0, 0.5], ["Br", "18f", 0.0002, 0.3332, 0.5822]], "relaxed_in": "r²SCAN+rVV10", "starting_structure": "a calculated one from the Alexandria database"}, "values": {"refractive_index_at_long_wavelengths": 1.86, "electronic_permittivity": 3.45, "refractive_index_at_589_nm": 1.89, "refractive_index_at_589_nm_by_polarisation": {"across c": 1.9, "along c": 1.88}, "birefringence_at_long_wavelengths": 0.021, "birefringence_at_589_nm": 0.025, "abbe_number": 35, "onset_of_direct_absorption_at_1_per_μm_eV": 4.01, "onset_above_band_gap_eV": 0.73, "onset_of_direct_absorption_at_10_per_μm_eV": 5.66, "direct_absorption_at_589_nm_per_μm": 0, "efficiency_of_an_ideal_solar_cell_0.5_μm_thick_by_direct_absorption_percent": 0.5}, "ground_state": {"method": "r²SCAN+rVV10", "program": "dft", "energy_above_hull_meV_per_atom": 28, "magnetic_order": "ferromagnetic", "kind_of_order_is_decided_in_this_method": false}, "notes_on_the_results": {"notes": ["Every transition is moved up by 2.18 eV, which makes the least direct gap 3.28 eV, as in HSE06. That is also its band gap, to within 0.02 eV.", "The transition across r²SCAN+rVV10's least direct gap, at a point near k = (0.17, −0.12, 1.23), is forbidden or nearly so: its Kane energy 2|p|²/m is under 0.01 eV. No transition at that point up to 3.0 eV higher has a mean Kane energy of 1 eV.", "Direct absorption that is under 1 per μm, but can still matter in a thick piece, begins at the least direct gap of 3.28 eV.", "Some polarisation reaches 1 per μm at 3.55 eV, and at 4.12 eV all of them do, a spread of 0.57 eV. By axis, it is first reached at 4.00 eV across c and 3.77 eV along c. In between, the strongest absorption falls back to 0.03 per μm, at 3.69 eV.", "Up to 10 eV, the mean ε₂, smoothed by 0.1 eV, has peaks of 0.48 at 4.2 eV, 1.7 at 5.9 eV, 1.8 at 6.8 eV and 6.1 at 8.8 eV.", "The shift exceeds the gap that it corrects, so the strength of the absorption near the edge is uncertain. Where that absorption is strong, the index is uncertain too, even at long wavelengths. In a magnet one shift for all transitions is crude, and those within an ion's own shell, which colour many such crystals, are missing. Its magnetic order, with its orbitals, has less symmetry than the given structure, and so adds to any difference between polarisations. Domains, or warmth, would average that part out. With Pu, spin–orbit coupling could lower the edge by anything from almost nothing to about 1.2 eV, and no value from this spectrum is corrected for that. If p, d or f levels of Pu form a band edge, spin–orbit coupling mixes them, which can brighten a weak or forbidden transition, though not one that parity forbids, and can shrink the spread between polarisations. r²SCAN+rVV10 misplaces the f levels of Pu, so the transitions from or to them are unreliable.", "The order of its spins splits polarisations that the given structure makes alike, so the spread of the onsets is unsure, and the birefringence may owe something to that order.", "The remaining notes are on the crystal's structure and ground state.", "The crystal's relaxation moved far from the starting structure.", "The crystal's relaxation began in space group R3 with 10 atoms in the primitive cell, and ended within 0.03 Å of the higher symmetry of space group R-3.", "The ground state's moments on plutonium are the spins alone, without the orbital moments that spin–orbit coupling brings. The real moments on plutonium, and their order, may be quite different, or they may vanish.", "The magnetic order is undecided, since the lowest states are too close to rank with confidence.", "A distortion to a lower symmetry strains the crystal by up to 0.4%, which is averaged out in the structure that is given."]}, "run_times": {"this_property": ["HSE06 single point with band energies, 2 runs (10 atoms, 3×3×3 k-mesh, bands at 9 k-points, spin-polarised): 6.6 to 12 min each on 16 vCPUs (Intel Xeon).", "PBEsol+U single point, 2 runs (10 atoms, 8 k-points, spin-polarised): 12 to 88 s each on 4 vCPUs (Intel Xeon).", "PBEsol+U search for the lowest filling of the orbitals (10 atoms, 8 k-points, spin-polarised, light settings): 2.0 min on 4 vCPUs (Intel Xeon).", "r²SCAN+rVV10 single point with independent-particle optics, 2 runs (10 atoms, 168 k-points, spin-polarised): 5.0 min (1 k-point for the optics, 29 empty bands) and 28 min (64 empty bands, k·p interpolation between the k-points) on 16 vCPUs (Intel Xeon).", "Together these used 14 vCPU-hours."]}}